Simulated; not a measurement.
{"formula": "Y11Ta5O28", "space_group": "C2/m", "property": "electric field gradients and quadrupole couplings", "method": {"name": "r²SCAN", "program": "dft", "known_error": "In our tests on 74 crystals, none a known magnet or with a U, 83 quadrupole couplings lay typically 10% from the measured ones, but small ones can be far off, and in four salts with nearly degenerate d orbitals Fe's Mössbauer splittings were mostly 1.6 to 3 times too large."}, "notes": ["The gradients are for atoms at rest. Vzz is the tensor's principal value of largest size. A coupling is the size of eQVzz/h, for the isotope's tabulated quadrupole moment Q (Stone, IAEA, INDC(NDS)-0833, 2021). A site's number counts its element's sites in the structure's order.", "Spin–orbit coupling is left out, which can move the gradients at and beside Ta. In our tests it moved some heavy elements' by next to nothing, and Bi's in Bi₂Se₃ by over half.", "The gradients are those of the magnetic state, whose order, uneven filling of the orbitals or slight distortion can give a site a gradient or an asymmetry that the structure's symmetry forbids. Where it makes a site's atoms differ, the largest is given. An NQR line leaves out the hyperfine field of that order, which would split it.", "The remaining notes are on the crystal's structure and ground state.", "r²SCAN can choose the wrong magnetic order, or give one to a crystal that really has none."], "caution": "Some of these results are doubtful; see the notes after them.", "values": {"sites": {"Y1": {"Vzz_1e21_V_per_m2": -21.9, "asymmetry": 0.46}, "Y2": {"Vzz_1e21_V_per_m2": 11.8, "asymmetry": 0.71}, "Y3": {"Vzz_1e21_V_per_m2": 10.5, "asymmetry": 0.5}, "Y4": {"Vzz_1e21_V_per_m2": 6.0, "asymmetry": 0.21}, "Y5": {"Vzz_1e21_V_per_m2": 7.98, "asymmetry": 0.77}, "Y6": {"Vzz_1e21_V_per_m2": -7.32, "asymmetry": 0.78}, "Ta1": {"Vzz_1e21_V_per_m2": 35.2, "asymmetry": 0.37, "isotope": "181Ta", "quadrupole_coupling_size_MHz": 2698, "highest_NQR_line_MHz": 570}, "Ta2": {"Vzz_1e21_V_per_m2": 30.8, "asymmetry": 0.18, "isotope": "181Ta", "quadrupole_coupling_size_MHz": 2362, "highest_NQR_line_MHz": 504}, "O1": {"Vzz_1e21_V_per_m2": -2.88, "asymmetry": 0.32, "Vzz_axis": "towards a neighbouring Y", "isotope": "17O", "quadrupole_coupling_size_MHz": 1.78, "highest_NQR_line_MHz": 0.524}, "O2": {"Vzz_1e21_V_per_m2": -0.23, "asymmetry": 0.57, "Vzz_axis": "at 82° to its shortest bond (to Ta)", "isotope": "17O", "quadrupole_coupling_size_MHz": 0.143, "highest_NQR_line_MHz": 0.041}, "O3": {"Vzz_1e21_V_per_m2": -0.49, "asymmetry": 0.41, "Vzz_axis": "towards a neighbouring Y", "isotope": "17O", "quadrupole_coupling_size_MHz": 0.303, "highest_NQR_line_MHz": 0.088}, "O4": {"Vzz_1e21_V_per_m2": -2.49, "asymmetry": 0.42, "Vzz_axis": "at 36° to its shortest bond (to Y)", "isotope": "17O", "quadrupole_coupling_size_MHz": 1.54, "highest_NQR_line_MHz": 0.448}, "O5": {"Vzz_1e21_V_per_m2": -2.83, "asymmetry": 0.35, "Vzz_axis": "at 89° to its shortest bond (to Ta)", "isotope": "17O", "quadrupole_coupling_size_MHz": 1.75, "highest_NQR_line_MHz": 0.513}, "O6": {"Vzz_1e21_V_per_m2": 2.51, "asymmetry": 0.34, "Vzz_axis": "at 28° to its shortest bond (to Ta)", "isotope": "17O", "quadrupole_coupling_size_MHz": 1.55, "highest_NQR_line_MHz": 0.456}, "O7": {"Vzz_1e21_V_per_m2": 1.92, "asymmetry": 0.69, "Vzz_axis": "at 79° to its shortest bond (to Ta)", "isotope": "17O", "quadrupole_coupling_size_MHz": 1.19, "highest_NQR_line_MHz": 0.331}, "O8": {"Vzz_1e21_V_per_m2": -1.38, "asymmetry": 0.82, "Vzz_axis": "at 49° to its shortest bond (to Ta)", "isotope": "17O", "quadrupole_coupling_size_MHz": 0.851, "highest_NQR_line_MHz": 0.232}, "O9": {"Vzz_1e21_V_per_m2": 1.84, "asymmetry": 0.32, "Vzz_axis": "at 51° to its shortest bond (to Ta)", "isotope": "17O", "quadrupole_coupling_size_MHz": 1.14, "highest_NQR_line_MHz": 0.335}, "O10": {"Vzz_1e21_V_per_m2": 1.45, "asymmetry": 0.73, "Vzz_axis": "at 56° to its shortest bond (to Ta)", "isotope": "17O", "quadrupole_coupling_size_MHz": 0.9, "highest_NQR_line_MHz": 0.249}}}, "structure": {"cell": {"a": 24.742, "b": 7.306, "c": 6.386, "beta": 99.92}, "sites": [["Y", "2a", 0, 0, 0], ["Y", "4e", 0.25, 0.25, 0], ["Y", "4h", 0, 0.2463, 0.5], ["Y", "4i", 0.1225, 0, 0.7798], ["Y", "4i", 0.2589, 0, 0.5197], ["Y", "4i", 0.3743, 0, 0.2801], ["Ta", "2b", 0, 0.5, 0], ["Ta", "8j", 0.1279, 0.2345, 0.2568], ["O", "4i", 0.027, 0, 0.7007], ["O", "4i", 0.0963, 0, 0.12], ["O", "4i", 0.2149, 0, 0.8022], ["O", "4i", 0.2849, 0, 0.2058], ["O", "4i", 0.3576, 0, 0.6458], ["O", "4i", 0.4664, 0, 0.2722], ["O", "8j", 0.0456, 0.3004, 0.1419], ["O", "8j", 0.0986, 0.2232, 0.5292], ["O", "8j", 0.144, 0.2736, 0.9648], ["O", "8j", 0.2075, 0.2228, 0.333]], "relaxed_in": "r²SCAN", "starting_structure": "a calculated one from the Materials Project"}, "ground_state": {"method": "r²SCAN", "program": "dft", "energy_above_hull_meV_per_atom": 28, "magnetic_order": "ferromagnetic", "kind_of_order_is_decided_in_this_method": false}, "notes_on_the_results": {"notes": ["By Löwdin's projections, O1's p orbital along the axis of Vzz holds 1.70 electrons, and the two across it 1.66 each on average; O5's p orbital along the axis of Vzz holds 1.71 electrons, and the two across it 1.65 each on average; O6's p orbital along the axis of Vzz holds 1.65 electrons, and the two across it 1.70 each on average. These counts move charge from anions to cations, so they compare only between sites with like neighbours, and to about 0.03 electron. In our tests an imbalance of under 0.2 electron followed the gradient poorly.", "Where the asymmetry is near 1, Vzz's sign and axis say little.", "The remaining notes are on the crystal's structure and ground state.", "Another structure of this formula, one from the Materials Project in space group P1, lies 6 meV per atom below the crystal.", "Where a spin is spread over several atoms, as here, the gap in r²SCAN was typically about half of HSE06's in our tests."]}, "run_times": {"this_property": ["r²SCAN single point with electric field gradients (44 atoms, 75 k-points, spin-polarised): 63 s on 16 vCPUs (AMD EPYC).", "r²SCAN single point (44 atoms, 75 k-points, spin-polarised): 91 s on 16 vCPUs (AMD EPYC).", "Together these used 41 vCPU-minutes."]}}